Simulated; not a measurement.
{"film": "amorphous In–Ga–Zn oxide (In:Ga:Zn = 1:1:4)", "defect": "an oxygen vacancy", "method": "Plane-wave PAW DFT in VASP 6.6.1, with the potentials In_d, Ga_d_GW, Zn, O and H, at 450 eV, in a periodic amorphous cell of about 72 metal atoms, made self-consistent at the one k-point (¼, ¼, ¼). Each run begins with a rough one in PBEsol, which in a charged cell gives a BRMIX warning, as it starts from neutral atoms. Every run is a single point at a structure that r²SCAN relaxed in our DFT code, in a cell that a learned potential had quenched. A defect's structure is a minimum from a search about one site. It needn't be the lowest there, nor its charge the stable one. The cell has one defect for about 100 O, and a uniform background cancels any charge. Its O are matched to the perfect film's by the least movement, which also names any vacant site, and a distance from the defect is from the nearest of that site and its H. r²SCAN and LAK are meta-GGAs, and HSE06 is a screened hybrid. A shift is a core electron's binding energy, as XPS sees it, less its element's mean in the perfect cell. An initial-state shift has no hole, and is that of the depth of r²SCAN's 1s level, for the metals too. A shift with the hole comes from the cost in total energy of taking an electron from one atom's O 1s, In 3d, Ga 2p or Zn 2p shell and out of the cell, while the valence electrons relax, without spin, and the atoms and the other core electrons are held. That cost less the 1s level's depth is set against its mean over eight O, or two atoms of that metal, drawn at random from the perfect cell, and the difference is added to the initial-state shift. A defect's cell is aligned with the perfect one on the levels of the half of the atoms that lie furthest from the defect. The atoms described are any hydroxyl's O, the nearest metal to any H on metal and, where electrons are trapped, the nearby metal or pair of metals whose spheres gain most s electrons in r²SCAN. Beside an H, those must also match the metals that hold the electrons in our DFT code. If that leaves no O or no metal, the most changed one is added, which is that within 4 Å whose 1s level the defect moves most, up or down. In, Ga and Zn count as bonded to O within 2.65, 2.35 and 2.5 Å, and to H within 2.45, 2.2 and 2.25, and H to O within 1.3.", "film's_making": "The film is modelled by 6 cubic, periodic and stoichiometric cells of 156 atoms, with no surface and no hydrogen of their own. A learned potential cooled each from a melt, at 10 K/ps from 1,900 to 700 K, at no pressure. 2 more of this film's cells were dropped for beginning to crystallise. r²SCAN relaxed the cells to zero pressure, though a cube keeps a shear stress of about 1 GPa, and aged them: it put a vacancy (neutral, and +2) or a proton at each O, or a hydride beside each metal atom, relaxed, undid that and relaxed again, and kept any form that was over 0.04 eV lower with no O–O or metal–metal bond. A wider search can still find lower ones. A sputtered or ALD film isn't made so, and its structure may differ.", "known_errors": "An initial-state shift can have the wrong sign beside a defect: in our first 450 or so defects, r²SCAN's hole added 0.4 to 1.0 eV at a hydroxyl, and took 0.3 to 1.0 eV from a metal with trapped electrons, 0.2 ± 0.1 from a hydride's metal and 0.1 ± 0.2 from an O beside a vacancy. Beside a charged defect that was alone, with no free carriers, the shifts would be roughly 0.2 eV higher for each positive charge and lower for each negative one, which can be 100% of them, and that isn't added. The few drawn atoms leave the zero of the shifts with a hole unsure by about 0.04 eV, or 8% of a shift of 0.5 eV. In five defects' cells, a cutoff of 600 eV or four k-points moved r²SCAN's shifts by at most 0.01 eV, or 2% of their mean size. Between gases, such shifts were within about 5% of those of PySCF with all electrons, though each metal had only two or three gases. No larger cell was tried, and no second code has repeated a film.", "lab_check": "Against hydroxyls' measured O 1s shifts in eight crystalline hydroxides and oxyhydroxides, r²SCAN's were 14% (0.16 eV) off on average, mostly too small, which passes our bar of 25%. LAK's and HSE06's were 12% off. In amorphous InGaZnO₄, ZnGa₂O₄ and ZnAl₂O₄, seven separations of O 1s from a metal's line, less the same in that metal's own oxide, were 92% (0.23 eV) off in r²SCAN, which misses that bar, though the sources themselves scatter by 0.1 to 0.3 eV. The shifts of metal–metal bonds in GaSe and InSe had the right sign and were 33% too small, but are too few for a test. No shift at a vacancy or a hydride was checked.", "series": "XPS shifts: oxygen vacancies in amorphous In–Ga–Zn oxide (In:Ga:Zn = 1:1:4)", "cell": {"name": "cell 4, site 125", "atoms_with_no_defect": "In12 Ga12 Zn48 O84", "side_Å": 12.52, "film's_density_g/cm³": 5.7}, "charge": "0", "metals_about_the_vacant_site_in_the_perfect_film": "InZn3", "atoms_within_4_Å_of_the_defect_or_described_below,_by_their_numbers_in_this_cell,_xyz_in_Å": "the vacant site: 0.00 0.00 0.00; Zn 65: -0.15 -1.49 0.01; Zn 44: 0.16 0.45 -1.65; In 5: 0.61 0.63 1.70; Zn 25: -2.19 1.10 0.32; O 105: -1.48 1.59 -1.42; O 131: 1.80 2.04 0.77; O 122: -1.29 1.53 2.00; O 93: -1.59 -2.01 -1.34; O 94: 1.85 -2.27 0.36; O 79: 0.72 -1.12 2.79; O 152: -0.79 -2.92 1.19; O 87: 0.11 -0.61 -3.30; O 120: 1.13 2.08 -2.40; Zn 69: 3.15 -1.43 -0.91; O 115: -3.58 -0.22 0.06; Ga 14: -0.85 -2.07 2.80; Ga 15: -3.36 -1.42 -1.24; In 10: 1.51 3.48 -0.76; O 76: 3.67 0.34 -1.51; O 95: -2.40 -1.15 2.98", "about_this_form": ["In r²SCAN this form's highest filled level lies 0.3 to 0.7 eV under the conduction edge. "], "atoms": [{"line": "O 1s of atom 105", "is": "the most changed O within 4 Å", "neighbours_(and_how_many_O_each_metal_has)": "Zn at 1.94 Å (4 O), Zn at 1.95 Å (4 O), Zn at 2.01 Å (4 O), Zn at 2.02 Å (3 O)", "from_the_defect_Å": 2.6, "in_the_perfect_film": "Zn at 1.92 Å (4 O), Zn at 1.96 Å (4 O), Zn at 1.97 Å (4 O), Zn at 2.03 Å (4 O)", "moved_from_there_Å": 0.13, "initial-state_shift_in_r²SCAN_eV": -0.04, "of_which_the_change_from_the_perfect_film_eV": 0.38, "shift_with_the_hole_eV": {"r²SCAN": -0.11, "LAK": -0.15, "HSE06": -0.15}}, {"line": "Zn 2p of atom 65", "is": "a metal with a share of the trapped electrons", "neighbours": "O at 1.96, 2.05 and 2.18 Å; nearest metal Zn at 2.57 Å", "from_the_defect_Å": 1.5, "in_the_perfect_film": "O at 1.88, 1.89, 2.02 and 2.08 Å; nearest metal Ga at 2.89 Å", "moved_from_there_Å": 0.38, "s_electrons_gained_in_r²SCAN": 0.06, "initial-state_shift_in_r²SCAN_eV": 0.92, "of_which_the_change_from_the_perfect_film_eV": 0.95, "shift_with_the_hole_eV": {"r²SCAN": 0.12, "LAK": 0.09, "HSE06": 0.05}}, {"line": "In 3d of atom 5", "is": "a metal with a share of the trapped electrons", "neighbours": "O at 2.06, 2.06, 2.12 and 2.23 Å; nearest metal Zn at 2.82 Å", "from_the_defect_Å": 1.92, "in_the_perfect_film": "O at 2.06, 2.06, 2.12, 2.13 and 2.15 Å; nearest metal Zn at 3.03 Å", "moved_from_there_Å": 0.22, "s_electrons_gained_in_r²SCAN": 0.04, "initial-state_shift_in_r²SCAN_eV": 0.07, "of_which_the_change_from_the_perfect_film_eV": 0.48, "shift_with_the_hole_eV": {"r²SCAN": -0.38, "LAK": -0.43, "HSE06": -0.42}}], "other_atoms_within_4_Å": {"columns": "the atom (and its neighbours), its distance from the defect in Å, its initial-state shift in r²SCAN, and the change in that from the perfect film, in eV", "rows": ["Zn 44 (3 O, was 4 O) 1.72 0.49 0.69", "Zn 25 (4 O) 2.47 0.16 0.37", "O 131 (In3Zn) 2.83 0.13 0.11", "O 122 (InZn3) 2.83 0.33 0.28", "O 93 (GaZn3) 2.90 0.07 -0.03", "O 94 (GaZn3) 2.95 0.18 -0.10", "O 79 (InGaZn2) 3.09 -0.05 0.01", "O 152 (GaZn2) 3.25 -0.57 -0.04", "O 87 (Zn3) 3.36 -0.38 -0.04", "O 120 (In2Zn2) 3.37 0.22 -0.03", "Zn 69 (4 O) 3.58 0.37 -0.07", "O 115 (GaZn2) 3.58 -0.25 -0.04", "Ga 14 (4 O) 3.59 -0.56 0.00", "Ga 15 (4 O) 3.85 0.05 -0.02", "In 10 (6 O) 3.87 -0.33 -0.04", "O 76 (In2GaZn) 3.98 0.43 -0.06", "O 95 (GaZn2) 3.99 -0.50 -0.02"]}, "initial-state_shifts_in_r²SCAN_of_the_cell's_83_O": {"mean_change_from_the_perfect_film_of_the_12_within_4_Å_eV": 0.03, "greatest_eV": {"here": 1.4, "at_the_same_sites_in_the_perfect_film": 1.42}, "number_over_+0.8_eV": {"here": 2, "at_the_same_sites_in_the_perfect_film": 3}}, "mean_seconds_for_one_hole_on_16_vCPUs,_with_the_last_two_starting_from_r²SCAN's_orbitals": {"the start in PBEsol": 183, "r²SCAN": 292, "LAK": 340, "HSE06": 2138}, "run_times": ["r²SCAN ground state, with core levels and field gradients, in VASP, 2 runs (155 to 156 atoms): 434 to 666 s each on 16 vCPUs (AMD EPYC).", "single points with a core hole in r²SCAN, then LAK, then HSE06, in VASP, 3 runs (155 atoms): 2,813 to 3,220 s each on 16 vCPUs (AMD EPYC, Intel Xeon).", "LAK ground state, with core levels and field gradients, in VASP (155 atoms): 813 s on 16 vCPUs (AMD EPYC).", "HSE06 ground state, with core levels and field gradients, in VASP (155 atoms): 3,250 s on 16 vCPUs (Intel Xeon)."]}